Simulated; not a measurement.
{"formula": "Ni5Te", "space_group": "P-62m", "property": "relaxed structure and formation energy", "method": {"name": "r²SCAN", "program": "dft", "known_error": "On magnetic metals in our tests, it missed measured formation enthalpies by 0.08 eV per atom and volumes by 2% on average. Its competing phases and elements may have used any of our builds. Put on one zero, their energies agreed within 0.13 meV per atom in nine of ten, but about one magnetic run in fifty ended in another state."}, "notes": ["A learned potential took the relaxation's first steps, and DFT finished it. No distortion of lower symmetry was looked for, except any that an order of spins or orbitals brings, so the crystal may be unstable against one.", "The values with spin–orbit coupling rest on a further run, with no atom moved and the spins started along c. All the others leave it out.", "The hull is built from a list of measured and predicted phases of these elements, in the same method. Most of those were relaxed by a learned potential and then loosely by DFT, which in a few left the potential's cell as it was.", "In our tests the cohesive energies of 22 transition metals missed by 0.4 eV per atom on average, and a compound carries its elements' errors in proportion.", "The states at the Fermi level are averaged over about 0.1 eV.", "A label such as Ni1 counts that element's sites, in the structure's order.", "The formation energy is relative to ferromagnetic fcc Ni and trigonal Te.", "Our list of phases has no other structure of this formula, so none was compared."], "caution": "Some of these results are doubtful; see the notes after them.", "structure": {"cell": {"a": 4.435, "c": 4.198}, "sites": [["Ni", "2c", "1/3", "2/3", 0], ["Ni", "3g", 0.3464, 0, 0.5], ["Te", "1a", 0, 0, 0]], "relaxed_in": "r²SCAN", "before_relaxation": {"source": "a calculated one from the Alexandria database", "space_group": "P-62m", "cell": {"a": 4.504, "c": 4.203}, "sites": [["Ni", "2c", "1/3", "2/3", 0], ["Ni", "3g", 0.3473, 0, 0.5], ["Te", "1a", 0, 0, 0]]}}, "values": {"formation_energy_eV_per_atom": 0.085, "energy_above_hull_meV_per_atom": 152, "cohesive_energy_eV_per_atom": 4.17, "band_gap_eV": 0.0, "states_at_fermi_level_per_eV_per_atom": 0.92, "unenhanced_sommerfeld_coefficient_mJ_per_K2_per_mol_of_atoms": 2.17, "density_g_per_cm3": 9.78, "volume_Å3_per_atom": 11.92, "magnetic_order": "antiferromagnetic", "kind_of_order_is_decided_in_this_method": false, "net_moment_μB_per_formula_unit": 0.0, "formation_energy_with_spin_orbit_eV_per_atom": 0.091, "band_gap_with_spin_orbit_eV": 0.0, "states_at_fermi_level_with_spin_orbit_per_eV_per_atom": 0.94, "dimensions_of_bonding": 3, "is_polar": false, "nearest_neighbours_Å": {"Ni–Ni": 2.51, "Ni–Te": 2.56}, "neighbours": {"Ni1": "9 Ni (6 at 2.55 and 3 at 2.56 Å) and 3 Te at 2.56 Å", "Ni2": "10 Ni (4 at 2.51, 4 at 2.55 and 2 at 2.66 Å) and 2 Te at 2.60 Å", "Te": "12 Ni (6 at 2.56 and 6 at 2.60 Å) [TeNi₁₂ anticuboctahedron]"}, "lowest_mixture_of_other_formulas": [{"formula": "Ni", "share_of_atoms": 0.583}, {"formula": "Ni3Te2", "space_group": "R32", "share_of_atoms": 0.417, "formation_energy_eV_per_atom": -0.162, "structure_is_by_analogy": true}], "energy_above_that_mixture_meV_per_atom": 152}, "notes_on_the_results": {"notes": ["Through its 3 Te, Ni1 shares edges with 3 Ni, and corners with 27 Ni (Ni–Te–Ni 59 to 180°). Through its 2 Te, Ni2 shares edges with 2 Ni, and corners with 18 Ni (Ni–Te–Ni 59 to 146°).", "The Ni₃Te₂ in the mixture lies 14 meV per atom below a measured form, which is in space group P2_1/m (COD 1533591).", "The magnetic order is undecided, since the lowest states are too close to rank with confidence. DFT often gives a metal weak moments that the real one lacks, so this one's may not be real."]}, "run_times": {"relaxation_and_ground_state": ["The learned potential PET-OMat, first guess at the structure, which DFT may not use (6 atoms): 8 s on 4 vCPUs (Intel Xeon).", "r²SCAN single point, 8 runs: from 11 s (6 atoms, 150 k-points, spin-polarised) to 86 s (12 atoms, 405 k-points, spin-polarised, light settings) on 4 vCPUs (Intel Xeon), summing to 6.1 min.", "r²SCAN single point, 5 runs (12 atoms, spin-polarised): from 31 s (405 k-points, light settings) to 2.4 min (500 k-points, light settings) on 16 vCPUs, summing to 5.2 min.", "r²SCAN relaxation, 3 runs (spin-polarised): from 18 s (6 atoms, 9×9×9 k-mesh, 5 steps) to 95 s (12 atoms, 280 k-points, 7 steps) on 16 vCPUs (Intel Xeon), summing to 3.5 min.", "r²SCAN relaxation (6 atoms, 9×9×9 k-mesh, 7 steps): 36 s on 4 vCPUs (Intel Xeon).", "r²SCAN single point, 2 runs (12 atoms, 500 k-points, spin-polarised, light settings): 1.9 to 8.3 min each on 16 vCPUs (Intel Xeon).", "r²SCAN single point with band energies (12 atoms, 726 k-points, bands at 147 k-points, spin-polarised): 46 s on 16 vCPUs (Intel Xeon).", "r²SCAN single point with density of states (12 atoms, 196 k-points, 1,568-point k-mesh for the density of states, spin-polarised): 25 s on 16 vCPUs (Intel Xeon).", "r²SCAN+SOC single point with density of states (12 atoms, 196 k-points, 1,568-point k-mesh for the density of states): 1.8 min on 16 vCPUs (Intel Xeon).", "Together these used 6.3 vCPU-hours."]}}